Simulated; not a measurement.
{"formula": "SrRh2SnP", "space_group": "P4/nmm", "property": "magnetic moments under pressure", "method": {"name": "r²SCAN, from cells of slightly less and more volume with the shape and atoms relaxed, at 0 K", "program": "dft", "known_error": "In our tests of r²SCAN on three strongly magnetic metals, the net moment's fall with pressure was within 12% of the measured one in two of them, but three times too small in YFe₂, and in 29 crystals whose d ln m/d ln V was 1 or more, another meta-GGA found no magnetic order in half, and typically differed by a factor of two in the rest."}, "notes": ["The values leave out spin–orbit coupling."], "caution": "The crystal's structure or ground state is in some doubt; see the notes after the results.", "structure": {"origin_choice": 2, "cell": {"a": 4.268, "c": 10.455}, "sites": [["Sr", "2c", 0.25, 0.25, 0.2343], ["Rh", "2a", 0.75, 0.25, 0], ["Rh", "2c", 0.25, 0.25, 0.6624], ["Sn", "2b", 0.75, 0.25, 0.5], ["P", "2c", 0.25, 0.25, 0.8837]], "relaxed_in": "r²SCAN", "starting_structure": "a calculated one from the Open Quantum Materials Database"}, "values": {"log_moment_slope_with_log_volume": null, "hydrostatic_bulk_modulus_GPa": 112}, "ground_state": {"method": "r²SCAN", "program": "dft", "energy_above_hull_meV_per_atom": 65, "magnetic_order": "antiferromagnetic", "kind_of_order_is_decided_in_this_method": false}, "notes_on_the_results": {"notes": ["With 2% less and more volume (steps of 0.02 in ln V), and the shape and atoms relaxed, in the same magnetic order, the pressure changes by +2.25 and −2.24 GPa, which is a bulk modulus of 112 GPa. Each 1% of volume changes a by 0.50% and c by −0.01%.", "The moments are lost when squeezed, so no slope is given. From the squeezed cell to the stretched one, the integral of the spin density's size is 0.000, 0.058 and 0.075 μB per atom.", "The remaining notes are on the crystal's structure and ground state.", "The magnetic order is undecided, since the lowest states are too close to rank with confidence. DFT often gives a metal weak moments that the real one lacks, so this one's may not be real."]}, "run_times": {"this_property": ["r²SCAN relaxation in a fixed cell, 9 runs (20 atoms, 256 k-points, spin-polarised): from 33 s (1 step) to 2.0 min (4 steps) on 16 vCPUs, summing to 11 min."]}}